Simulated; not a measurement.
{"formula": "SrCa3Al8", "space_group": "R3m", "property": "surface energy and work function", "of": {"face": "(1 0 -1 1)", "terminations": ["Ca, with 3 Al at 0.30 Å, Ca at 0.60 Å, Al at 1.51 Å and Ca at 2.42 Å beneath it as cut", "Al, with Sr at 0.91 Å beneath it as cut"]}, "method": {"name": "r²SCAN on a slab", "program": "dft", "known_error": "In our r²SCAN tests, work functions were 0.2 eV too low on average and up to 0.7 (37 faces of 16 crystals), and five elements' mean surface energies within 21% of measurement; compounds' are untested."}, "notes": ["The surface stress is rough: in our test on one face of a metal, it went from 0.8 to 1.9 N/m with the mesh and the thickness.", "The cut breaks 20.4 Ca–Al (3.32 to 3.39 Å), 13.0 Al–Al (2.82 to 2.86 Å), 7.4 Sr–Al (3.34 to 3.37 Å), 3.7 Sr–Ca (3.50 Å) and 1.9 Ca–Ca (3.48 Å) bonds per nm², for the two new faces together.", "The slab's two sides differ, so its energy and stress are their means, and any pair of numbers is in the order of the terminations.", "The slab is bare and stoichiometric. A learned potential (PET-OMat) chose its cut and starting positions, from which r²SCAN relaxed it, with its middle held. A reconstruction may have been missed, and no other thickness was tried."], "structure": {"cell": {"a": 5.697, "c": 27.899}, "sites": [["Sr", "3a", 0, 0, 0], ["Ca", "3a", 0, 0, 0.1255], ["Ca", "3a", 0, 0, 0.5001], ["Ca", "3a", 0, 0, 0.6243], ["Al", "3a", 0, 0, 0.3124], ["Al", "3a", 0, 0, 0.8125], ["Al", "9b", 0.1663, 0.8337, 0.3971], ["Al", "9b", 0.1672, 0.8328, 0.8946]], "relaxed_in": "r²SCAN", "starting_structure": "a calculated one from the Alexandria database", "slab": {"atoms": 36, "thickness_A": 14.6, "surface_cell": {"a": 5.7, "b": 9.86, "gamma": 106.8}}}, "values": {"mean_surface_energy_J_per_m2": 0.91, "work_function_eV": [3.27, 3.2], "mean_tensile_surface_stress_averaged_over_directions_N_per_m": 0.8, "outer_atoms_move_out_from_slab_middle_A": [{"Ca": 0.06}, {"Al": -0.37}]}, "ground_state": {"method": "r²SCAN", "program": "dft", "energy_above_hull_meV_per_atom": 11, "magnetic_order": "none"}, "notes_on_the_results": {"notes": ["Another cut of this face gives 0.92 J/m², as the mean of its two sides."]}, "run_times": {"this_property": ["The learned potential PET-OMat, first guess at the structure, which DFT may not use (12 atoms): 10 s on 4 vCPUs (AMD EPYC).", "The learned potential PET-OMat, screening and relaxations of candidate slabs, 3 runs (at most 112 atoms): from 88 s (1 face) to 4.8 min (12 faces) on 16 vCPUs (AMD EPYC), summing to 8.1 min.", "r²SCAN relaxation in a fixed cell, 6 runs (cell with vacuum): from 21 s (24 atoms, 49 k-points, 4 steps) to 1.7 min (36 atoms, 28 k-points, 4 steps) on 16 vCPUs (Intel Xeon), summing to 6.7 min.", "r²SCAN single point, 10 runs: from 18 s (24 atoms, 100 k-points, cell with vacuum) to 2.5 min (48 atoms, 60 k-points, cell with vacuum) on 16 vCPUs (Intel Xeon), summing to 14 min.", "Together these used 7.6 vCPU-hours.", "These runs were for 6 cuts of its faces together."]}}